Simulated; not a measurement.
{"formula": "Rb2MnSe2", "space_group": "Ibam", "property": "infrared spectrum", "method": {"name": "r²SCAN+rVV10, from the harmonic vibrations at Γ and the Born charges, with those charges from Berry phases, and with the electronic permittivity in HSE06", "program": "dft", "known_error": "In our tests of r²SCAN on 200 measured infrared and Raman lines of 41 crystals, half of the frequencies were within 1.6% and nine in ten within 7%, soft ones worst, but no intensity was compared with a measurement; none of those tests was on a magnet."}, "notes": ["By symmetry, the optical modes are 4Ag + 5B1g + 3B2g + 3B3g, seen in Raman spectra alone; 2B1u + 4B2u + 4B3u, seen in infrared spectra alone; and 2Au, seen in neither.", "Only a few kinds of bond are examined in naming a mode's motion, so it may also stretch others.", "The lines are at their harmonic, transverse frequencies. Stability away from Γ wasn't calculated. Intensities are areas, averaged over directions and for a mole of the formula as it's written. A relative one has the largest as 100, and is null where symmetry forbids the line. Brackets give the direction of the field that is absorbed. Only the main shares of the kinetic energy are given.", "The remaining notes are on the crystal's structure and ground state.", "Without a U, the gap in r²SCAN+rVV10 of a compound with moments on an open d shell can be several times too narrow.", "r²SCAN+rVV10 can choose the wrong magnetic order, or give one to a crystal that really has none."], "caution": "Some of these results are doubtful; see the notes after them.", "values": {"infrared_active_lines": 10, "strongest_line_cm-1": 200, "its_intensity_km_per_mol": 192, "total_intensity_km_per_mol": 499, "highest_polar_longitudinal_frequency_cm-1": 237, "lines": [{"frequency_cm-1": 58, "symmetry": "B1g", "relative_intensity": null, "raman_active": true, "kinetic_energy": "Se 83%, Rb 17%"}, {"frequency_cm-1": 60, "symmetry": "B3u (∥ a)", "relative_intensity": 1, "raman_active": false, "kinetic_energy": "Rb 85%"}, {"frequency_cm-1": 64, "symmetry": "B3g", "relative_intensity": null, "raman_active": true, "kinetic_energy": "Rb 91%"}, {"frequency_cm-1": 66, "symmetry": "B1g", "relative_intensity": null, "raman_active": true, "kinetic_energy": "Rb 95%"}, {"frequency_cm-1": 66, "symmetry": "Ag", "relative_intensity": null, "raman_active": true, "kinetic_energy": "Rb 76%, Se 24%"}, {"frequency_cm-1": 70, "symmetry": "B2u (∥ b)", "relative_intensity": 4, "raman_active": false, "kinetic_energy": "Rb 89%"}, {"frequency_cm-1": 78, "symmetry": "Au", "relative_intensity": null, "raman_active": false, "kinetic_energy": "Rb 97%"}, {"frequency_cm-1": 79, "symmetry": "Ag", "relative_intensity": null, "raman_active": true, "kinetic_energy": "Rb 72%, Se 28%"}, {"frequency_cm-1": 80, "symmetry": "B2g", "relative_intensity": null, "raman_active": true, "kinetic_energy": "Rb 81%, Se 17%"}, {"frequency_cm-1": 81, "symmetry": "B1g", "relative_intensity": null, "raman_active": true, "kinetic_energy": "Rb 81%, Se 17%"}, {"frequency_cm-1": 84, "symmetry": "B3u (∥ a)", "relative_intensity": 28, "raman_active": false, "kinetic_energy": "Se 60%, Rb 40%"}, {"frequency_cm-1": 87, "symmetry": "B1u (∥ c)", "relative_intensity": 22, "raman_active": false, "kinetic_energy": "Rb 55%, Se 31%"}, {"frequency_cm-1": 88, "symmetry": "B2u (∥ b)", "relative_intensity": 0, "raman_active": false, "kinetic_energy": "Se 91%"}, {"frequency_cm-1": 97, "symmetry": "B2g", "relative_intensity": null, "raman_active": true, "kinetic_energy": "Se 46%, Mn 36%, Rb 17%"}, {"frequency_cm-1": 99, "symmetry": "B3g", "relative_intensity": null, "raman_active": true, "kinetic_energy": "Se 59%, Mn 35%"}, {"frequency_cm-1": 101, "symmetry": "Ag", "relative_intensity": null, "raman_active": true, "kinetic_energy": "Rb 52%, Se 48%"}, {"frequency_cm-1": 104, "symmetry": "B2u (∥ b)", "relative_intensity": 26, "raman_active": false, "kinetic_energy": "Rb 65%, Se 26%"}, {"frequency_cm-1": 111, "symmetry": "B3u (∥ a)", "relative_intensity": 7, "raman_active": false, "kinetic_energy": "Se 59%, Rb 29%"}, {"frequency_cm-1": 123, "symmetry": "B1g", "relative_intensity": null, "raman_active": true, "kinetic_energy": "Se 63%, Mn 30%"}, {"frequency_cm-1": 154, "symmetry": "Au", "relative_intensity": null, "raman_active": false, "kinetic_energy": "Se 97%"}, {"frequency_cm-1": 178, "symmetry": "Ag", "relative_intensity": null, "raman_active": true, "kinetic_energy": "Se 100%"}, {"frequency_cm-1": 184, "symmetry": "B2g", "relative_intensity": null, "raman_active": true, "kinetic_energy": "Mn 61%, Se 37%", "motion": "stretches Mn–Se"}, {"frequency_cm-1": 186, "symmetry": "B3g", "relative_intensity": null, "raman_active": true, "kinetic_energy": "Mn 65%, Se 33%", "motion": "stretches Mn–Se"}, {"frequency_cm-1": 200, "symmetry": "B1u (∥ c)", "relative_intensity": 100, "raman_active": false, "kinetic_energy": "Mn 72%, Se 28%", "motion": "stretches Mn–Se"}, {"frequency_cm-1": 219, "symmetry": "B3u (∥ a)", "relative_intensity": 35, "raman_active": false, "kinetic_energy": "Mn 67%, Se 32%", "motion": "stretches Mn–Se"}, {"frequency_cm-1": 222, "symmetry": "B2u (∥ b)", "relative_intensity": 37, "raman_active": false, "kinetic_energy": "Mn 65%, Se 35%", "motion": "stretches Mn–Se"}, {"frequency_cm-1": 231, "symmetry": "B1g", "relative_intensity": null, "raman_active": true, "kinetic_energy": "Mn 66%, Se 33%", "motion": "stretches Mn–Se"}]}, "structure": {"cell": {"a": 7.274, "b": 13.673, "c": 6.466}, "sites": [["Rb", "8j", 0.1624, 0.3532, 0], ["Mn", "4a", 0, 0, 0.25], ["Se", "8j", 0.1888, 0.1023, 0]], "relaxed_in": "r²SCAN+rVV10", "starting_structure": "a measured one from the Crystallography Open Database"}, "ground_state": {"method": "r²SCAN+rVV10", "program": "dft", "energy_above_hull_meV_per_atom": 0, "magnetic_order": "antiferromagnetic"}, "notes_on_the_results": {"notes": ["Those differ slightly, which adds to the error of any difference between the runs, and can by itself fail a check.", "The field's k-mesh was a little too coarse. So HSE06's response is corrected by half of the change that PBEsol+U shows from that mesh to a converged one, since HSE06's electronic permittivity changed by about that share in our tests. Uncorrected, the mean electronic permittivity is 3.76. In our tests HSE06's electronic permittivity was 5% below the measured one in MnO, and 7 to 25% below PBEsol+U's in four oxides.", "The Born charges, as means over directions and each element's atoms, are 1.15 for Rb, 1.46 for Mn and −1.88 for Se. A line's dipole needn't follow from the mean Born charges, since their principal values run from 1.06 to 2.22 for Mn and from −2.24 to −1.19 for Se."]}, "run_times": {"this_property": ["r²SCAN+rVV10 finite-difference Γ-point phonons with their ground state (10 atoms, 48 k-points, spin-polarised): 1.7 min on 16 vCPUs (AMD EPYC).", "r²SCAN+rVV10 single point with Berry-phase polarisation, 11 runs (10 atoms, 5×5×5 k-mesh, spin-polarised): 11 to 52 s each on 16 vCPUs, summing to 4.5 min.", "HSE06 single point (10 atoms, 16 k-points, spin-polarised): 30 s on 16 vCPUs (AMD EPYC).", "HSE06 DFPT permittivity and Born charges with their ground state (10 atoms, 16 k-points, spin-polarised): 16 min on 32 vCPUs (Intel Xeon).", "PBEsol+U single point, 2 runs (10 atoms, spin-polarised): 15 s (32 k-points) and 55 s (135 k-points) on 4 vCPUs.", "PBEsol+U single point with band energies (10 atoms, 135 k-points, bands at 61 k-points, spin-polarised): 22 s on 16 vCPUs (AMD EPYC).", "PBEsol+U single point with band energies (10 atoms, 135 k-points, bands at 16 k-points, spin-polarised): 70 s on 4 vCPUs (Intel Xeon).", "PBEsol+U DFPT permittivity and Born charges with their ground state (10 atoms, 16 k-points, spin-polarised): 5.7 min on 4 vCPUs (Intel Xeon).", "PBEsol+U DFPT permittivity and Born charges with their ground state (10 atoms, 48 k-points, further k-points of its own for the field's response, spin-polarised): 39 s on 16 vCPUs (AMD EPYC).", "Together these used 11 vCPU-hours."]}}